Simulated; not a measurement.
{"series": "La in the voids of amorphous diborides", "what_changes": "the metal", "about": "These values are gathered from the members' own records, and the series may have further members that aren't given here. A pair of members is compared in the methods that have both. The methods disagree on it if two put it in opposite orders, each by more than any stated margin, and it's otherwise too close to tell if one is within that margin. Signs are counted likewise. A percentage is null where the mean size is within the margin. Agreement between methods doesn't show that they're right.", "quantities": [{"quantity": "the mean solution energy of an extra atom that was put into a void, against its element, in eV", "methods_and_checks": ["Plane-wave PAW DFT, on paths that a learned potential proposed, in cells of 100 to 120 atoms that learned potentials quenched. The other methods are single points on them, and PBEsol's and RPBE's are scaled to their own volumes. This missed its check. It rests on three loose measurements of Cu's activation energy, with a mark of 25% on average. The last probably includes the energy of solution, and our mean top over the element is 58% under it. We found no value that we could use for amorphous Ta–N, Ta–Si–N, Ti–Si–N, W–N or a carbide. In 32 scored cases in metallic glasses the same barrier was on average 53% off, and too low in all. So these single hops' barriers and rates shouldn't be taken for those of long-range diffusion. No solution energy was checked. Sites differ, so in nitrides and carbides a case's mean solution energy has a standard error of about 0.24 eV (34% of its typical size), and its mean barrier one of 0.23 eV (18%). In other hosts those are 0.16 eV (26%) and 0.18 eV (16%)."], "members": [{"member": "amorphous TiB₂", "note": "In 2 of 6 places it took a host atom's site. Its record has doubts on 2 of 6 places.", "PBEsol": 0.39}, {"member": "amorphous ZrB₂", "note": "Its record has doubts on 1 of 6 places.", "r²SCAN": 2.06, "PBEsol": 1.84, "RPBE": 2.08}, {"member": "amorphous TaB₂", "note": "In 2 of 6 places it took a host atom's site. Its record has doubts on 2 of 6 places.", "r²SCAN": 2.86, "PBEsol": 2.41, "RPBE": 2.62}]}, {"quantity": "the mean barrier of the lowest single hop that was found from where it came to rest, in eV", "methods_and_checks": ["Plane-wave PAW DFT, on paths that a learned potential proposed, in cells of 100 to 120 atoms that learned potentials quenched. The other methods are single points on them, and PBEsol's and RPBE's are scaled to their own volumes. This missed its check. It rests on three loose measurements of Cu's activation energy, with a mark of 25% on average. The last probably includes the energy of solution, and our mean top over the element is 58% under it. We found no value that we could use for amorphous Ta–N, Ta–Si–N, Ti–Si–N, W–N or a carbide. In 32 scored cases in metallic glasses the same barrier was on average 53% off, and too low in all. So these single hops' barriers and rates shouldn't be taken for those of long-range diffusion. No solution energy was checked. Sites differ, so in nitrides and carbides a case's mean solution energy has a standard error of about 0.24 eV (34% of its typical size), and its mean barrier one of 0.23 eV (18%). In other hosts those are 0.16 eV (26%) and 0.18 eV (16%)."], "members": [{"member": "amorphous TiB₂", "note": "4 of 6 places gave a value. In 2 of 6 places it took a host atom's site. Its record has doubts on 2 of 6 places.", "PBEsol": 3.22, "RPBE": 3.14}, {"member": "amorphous ZrB₂", "note": "Its record has doubts on 1 of 6 places.", "r²SCAN": 2.24, "PBEsol": 2.37, "RPBE": 2.17}, {"member": "amorphous TaB₂", "note": "4 of 6 places gave a value. In 2 of 6 places it took a host atom's site. Its record has doubts on 2 of 6 places.", "r²SCAN": 4.16, "PBEsol": 4.02, "RPBE": 3.96}]}, {"quantity": "the mean energy at that hop's top, against the guest's element, in eV", "methods_and_checks": ["Plane-wave PAW DFT, on paths that a learned potential proposed, in cells of 100 to 120 atoms that learned potentials quenched. The other methods are single points on them, and PBEsol's and RPBE's are scaled to their own volumes. This missed its check. It rests on three loose measurements of Cu's activation energy, with a mark of 25% on average. The last probably includes the energy of solution, and our mean top over the element is 58% under it. We found no value that we could use for amorphous Ta–N, Ta–Si–N, Ti–Si–N, W–N or a carbide. In 32 scored cases in metallic glasses the same barrier was on average 53% off, and too low in all. So these single hops' barriers and rates shouldn't be taken for those of long-range diffusion. No solution energy was checked. Sites differ, so in nitrides and carbides a case's mean solution energy has a standard error of about 0.24 eV (34% of its typical size), and its mean barrier one of 0.23 eV (18%). In other hosts those are 0.16 eV (26%) and 0.18 eV (16%)."]}]}